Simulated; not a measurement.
{"formula": "Ba2MnIrO6", "space_group": "Fm-3m", "property": "effective masses", "method": {"name": "r²SCAN+U without spin–orbit coupling or phonons, as the bare bands' conductivity masses, averaged over each edge's carriers at 300 K", "program": "The DFT code and BoltzTraP2 26.3.1", "known_error": "We have no test on magnets, whose masses depend strongly on the functional and the U."}, "notes": ["The distance to the next band is the least at one k-point, among the states within 0.1 eV of the edge.", "A density-of-states mass is that of one band with both spins which would hold as many carriers.", "The moments are held in their order, which a real crystal may have lost at 300 K. Another order, even of nearly the same energy, can halve or double a heavy mass.", "These masses can depend strongly on the U, and with the same U two codes differed by a quarter in one of our tests. Real carriers in such a crystal may hop as small polarons, which are left out.", "The remaining notes are on the crystal's structure and ground state.", "With spin–orbit coupling a gap in r²SCAN+U is usually too narrow, so it needn't be nearer the real one than the gap without.", "The magnetic orders were compared without spin–orbit coupling, which is strong on Ir, and can change which is lowest.", "r²SCAN+U can choose the wrong magnetic order, or give one to a crystal that really has none."], "caution": "Some of these results are doubtful; see the notes after them.", "values": {"electron_mass_mₑ": 2.9, "electron_density_of_states_mass_mₑ": 5.3, "effective_density_of_conduction_states_at_300_K_per_cm3": 3.1e+20, "conduction_bottom_at": "X", "distance_to_the_next_conduction_band_of_its_spin_eV": 0.2, "distance_to_the_conduction_bottom_of_the_other_spin_eV": 2.51, "hole_mass_mₑ": 0.56, "hole_density_of_states_mass_mₑ": 4.2, "effective_density_of_valence_states_at_300_K_per_cm3": 2.2e+20, "valence_top_at": "L", "distance_to_the_next_valence_band_of_its_spin_eV": 0.0, "distance_to_the_valence_top_of_the_other_spin_eV": 0.53}, "structure": {"cell": {"a": 8.161}, "sites": [["Ba", "8c", 0.25, 0.25, 0.25], ["Mn", "4a", 0, 0, 0], ["Ir", "4b", 0.5, 0.5, 0.5], ["O", "24e", 0.2622, 0, 0]], "relaxed_in": "r²SCAN+U (U = 1.7 eV on Mn)", "starting_structure": "a calculated one from the Alexandria database"}, "ground_state": {"method": "r²SCAN+U", "program": "dft", "energy_above_hull_meV_per_atom": 21, "magnetic_order": "ferrimagnetic"}, "notes_on_the_results": {"notes": ["Spin–orbit coupling, which is left out, takes much of r²SCAN+U's gap, so the real masses may be far from these, and even several times lighter.", "Two bands of one spin meet at the valence top.", "The gap of these bands, 0.14 eV, is well under HSE06's, 0.82, but HSE06 can overstate the gaps of such compounds, so either may be the nearer.", "The real crystal may be a metal, without these band edges.", "The remaining notes are on the crystal's structure and ground state.", "The crystal has moments on Ir, which has no U, and in our tests on such compounds so narrow a gap in r²SCAN+U was typically a seventh of HSE06's."]}, "run_times": {"this_property": ["r²SCAN+U single point with band energies, 2 runs (10 atoms, 8×8×8 k-mesh, spin-polarised): 16 s (bands at 2 k-points) and 17 s (bands at 20 k-points) on 4 vCPUs (AMD EPYC).", "r²SCAN+U single point with band energies, 5 runs (10 atoms, 8×8×8 k-mesh, spin-polarised): from 13 s (bands at 255 k-points) to 24 s (bands at 320 k-points) on 16 vCPUs (AMD EPYC), summing to 89 s.", "BoltzTraP2, band interpolation and Boltzmann transport (10 atoms, 5 bands, 606 irreducible k-points): 17 s on 4 vCPUs (Intel Xeon).", "Together these used 27 vCPU-minutes."]}}